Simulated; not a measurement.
{"formula": "Mg2RhAu6", "space_group": "C2/m", "property": "optical response and colour of a metal", "method": {"name": "r²SCAN", "program": "dft", "known_error": "In our tests on 21 metals, its reflectance near 633 nm missed the measured one by 4 percentage points in the median, but by 19 to 28 in copper, TiN and AuAl₂, and in an earlier test by 38 in VN."}, "notes": ["The spectrum is that of independent particles, without local fields or spin–orbit coupling. The free electrons' damping isn't calculated, but taken as 0.1 eV. The transitions between bands are smeared by 0.1 eV, and their lifetimes, which would smooth peaks and dips, are left out.", "A reflectance is a flat surface's at normal incidence, and the colour is that of its mirror reflection in daylight. They and ε are means over polarisations. The film is free-standing and has that mean ε, and the sunlight is AM1.5G. The sphere is far smaller than the wavelength, and a value for a range is a mean over photon energy.", "r²SCAN puts the filled d bands of Au too high, so any transitions from them begin too low, in a true metal by some tenths of an eV.", "The lowest plasmon is taken as the first energy at which ε₁ rises through zero with an ε₂ under 2, or under 5 if that zero is sharp."], "structure": {"cell": {"a": 12.388, "b": 3.975, "c": 6.508, "beta": 108.53}, "sites": [["Mg", "4i", 0.4449, 0, 0.6913], ["Rh", "2a", 0, 0, 0], ["Au", "4i", 0.1039, 0, 0.6658], ["Au", "4i", 0.2167, 0, 0.3354], ["Au", "4i", 0.3349, 0, 0.9996]], "relaxed_in": "r²SCAN", "starting_structure": "a calculated one from the Alexandria database"}, "values": {"unscreened_plasma_energy_of_free_electrons_eV": 5.73, "least_unscreened_plasma_energy_over_polarisations_eV": 5.12, "polarisation_of_plasmon_and_onset": "in the direction in which the crystal conducts best", "lowest_plasmon_eV": null, "interband_onset_eV": null, "reflectance_percent": {"450 nm": 58, "550 nm": 64, "633 nm": 64, "650 nm": 64}, "permittivity_at_633_nm": {"ε1": -8.5, "ε2": 21}, "interband_ε2": {"0.5 eV": 56, "0.75 eV": 41, "1 eV": 30, "1.25 eV": 26, "1.5 eV": 21, "2 eV": 19, "3 eV": 8.6, "5 eV": 5.5}, "plasmonic_quality_−ε1/ε2_at_633_nm": 0.42, "colour_CIELAB": {"L*": 84, "a*": -1, "b*": 5, "C*": 5}, "sunlight_absorbed_by_an_opaque_piece_percent": 34, "daylight_through_a_10_nm_film_percent": 25, "width_of_hyperbolic_range_eV": 0.0, "absorption_of_a_small_sphere_in_water_um2_per_um3": {"400 to 700 nm": 20, "700 to 1350 nm": 4.9}, "mean_interband_ε2_from_800_to_2500_nm": 33}, "ground_state": {"method": "r²SCAN", "program": "dft", "energy_above_hull_meV_per_atom": 41, "magnetic_order": "none"}, "notes_on_the_results": {"notes": ["The free electrons' plasma energy is 5.73 eV (6.2 perpendicular to the ab plane, 5.8 along b and 5.1 along a). The plasmon is given for light polarised in the direction in which the crystal conducts best. That polarisation's ε₁ first rises through zero at 6.80 eV, but with an ε₂ of 3.5 that is too damped to count as a plasmon. With such a loss a zero counts only if its width is under a fifth of its energy, and this one's width is more than that energy. That polarisation has no plasmon up to 24 eV.", "For light polarised in the direction in which the crystal conducts best, the ε₂ of the transitions between bands is already over 1 at 0.3 eV, the lowest energy that is looked at, so no onset is given.", "At 633 nm, depending on the polarisation, the reflectance runs from 60 to 70%, a contrast of 10 points.", "The absorption of a small sphere of it in water has no strong, clear peak between 0.5 and 5 eV, but rises to 84 μm² per μm³ by 5 eV. The sphere's plasmon needs ε₁ near −3.5 and a small ε₂.", "From 6.79 eV to 7.90 eV, ε₁ is negative for one polarisation and positive for another, and that is the widest of several such stretches. But to count as hyperbolic it has to be larger in size than ε₂ in both, and no such range is 0.05 eV wide. Within that stretch it comes nearest at 7.60 eV, where ε is −0.14 + 3.3i along b and 0.12 + 3.4i at 49° from c."]}, "run_times": {"this_property": ["r²SCAN single point with independent-particle optics (9 atoms, 432 k-points, 128 bands, k·p interpolation between the k-points): 4.9 min on 4 vCPUs (Intel Xeon)."]}}